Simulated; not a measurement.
{"formula": "Nd2Ti2O7", "space_group": "P2_1", "property": "the electronic and static permittivities, Born charges and optical vibrations at Γ", "method": {"name": "the dielectric response, starting from the crystal as relaxed in B3LYP", "program": "our DFT code", "run_in": "B3LYP", "by_quantity": ["birefringence: B3LYP, of the electrons alone, at long wavelengths; in size", "refractive index: B3LYP, of the electrons alone, at long wavelengths"], "in_general": "Perturbation theory gives the electronic permittivity and, except in most magnets, the Born charges. Where it can't take the ground state's functional, another stands in. Harmonic vibrations give the ions' part. Against measurements, r²SCAN's electronic permittivity was typically 5% off (HSE06's 2%), at worst 31% high or 66% low, and the top frequency 3%. Across 120 crystals, r²SCAN's static permittivity was typically 4% off below 20, and 21% above. Our DFT code gives the electrons' response and force constants. A repeat uses VASP. Our own scripts take slopes where runs give only forces or Berry phases, impose symmetry and sum rules, find the modes, and apply Gonze and Lee's formulas.", "caveats": ["Our DFT code calculated the response to a field and the vibrations at Γ by perturbation theory in B3LYP, for the relaxed crystal. The force constants come from a coarser k-mesh than usual, and are corrected by the change that r²SCAN shows between the two. The field's k-mesh was a little too coarse. So the response is corrected by two thirds of the change that r²SCAN shows from that mesh to a converged one, since HSE06's electronic permittivity changed by about that share in our tests.", "Our PAW files hold the 4f electrons of Nd in the core, as those of a trivalent ion, so its 4f moments and levels are left out unless a method treats that shell by name."]}, "values": {"electronic_permittivity": 4.62, "static_permittivity": 37.6, "refractive_index": 2.151, "birefringence": 0.094, "lowest_optical_vibration_at_Γ_in_cm⁻¹": 54, "highest_vibration_at_Γ_without_the_longitudinal_shift_in_cm⁻¹": 819, "highest_vibration_at_Γ_with_the_longitudinal_shift_in_cm⁻¹": 853}, "structure": {"cell": {"a": 7.678, "b": 5.544, "c": 13.333, "beta": 98.38}, "sites": [["Nd", "2a", 0.1453, 0, 0.0698], ["Nd", "2a", 0.2308, 0.6061, 0.4159], ["Nd", "2a", 0.2822, 0.1181, 0.6239], ["Nd", "2a", 0.3511, 0.5694, 0.8826], ["Ti", "2a", 0.0324, 0.6002, 0.6232], ["Ti", "2a", 0.0704, 0.0675, 0.8206], ["Ti", "2a", 0.4131, 0.5587, 0.1742], ["Ti", "2a", 0.4709, 0.1019, 0.3741], ["O", "2a", 0.0199, 0.9226, 0.6827], ["O", "2a", 0.0465, 0.3504, 0.5237], ["O", "2a", 0.0765, 0.8034, 0.9043], ["O", "2a", 0.1172, 0.4121, 0.7287], ["O", "2a", 0.1306, 0.2838, 0.9271], ["O", "2a", 0.1728, 0.6637, 0.1908], ["O", "2a", 0.2219, 0.0489, 0.3879], ["O", "2a", 0.2732, 0.6998, 0.5935], ["O", "2a", 0.3277, 0.0079, 0.8058], ["O", "2a", 0.3721, 0.2791, 0.1138], ["O", "2a", 0.4102, 0.7671, 0.0602], ["O", "2a", 0.4299, 0.4252, 0.3191], ["O", "2a", 0.4661, 0.3515, 0.5257], ["O", "2a", 0.4963, 0.4151, 0.7314]], "relaxed_in": "B3LYP", "starting_structure": "a measured one from the Crystallography Open Database"}, "notes_on_the_results": {"notes": ["Our DFT code calculated the response to a field and the vibrations at Γ by perturbation theory in B3LYP, for the relaxed crystal. The force constants come from a coarser k-mesh than usual, and are corrected by the change that r²SCAN shows between the two. The field's k-mesh was a little too coarse. So the response is corrected by two thirds of the change that r²SCAN shows from that mesh to a converged one, since HSE06's electronic permittivity changed by about that share in our tests. Uncorrected, its mean is 4.59.", "Electronic permittivity ε∞, with the ions held: 4.72 along b, and from 4.37 to 4.78 in the plane of a and c, with a mean of 4.62. Well below the gap and above the vibrations, the mean gives a refractive index of 2.151, and the birefringence is 0.094.", "Born charges in e, as means over directions, with their range over an element's sites: Nd +3.86 to +4.26, Ti +5.15 to +5.41, O −2.89 to −2.43.", "Static permittivity, with the ions free and the cell held: 31.2 along b, and from 23.8 to 57.7 in the plane of a and c, with a mean of 37.6. Of the 32.9 that the ions add to the mean, 3.33 comes from the vibration at 204 cm⁻¹ (kinetic energy 57% O, 31% Ti and 12% Nd), 3.01 from that at 123 cm⁻¹ (52% Nd and 42% Ti) and 2.79 from that at 198 cm⁻¹ (60% O, 29% Ti and 12% Nd). The lowest vibration that adds 0.1 or more is at 54 cm⁻¹ (74% Nd, 13% Ti and 12% O), and adds 1.59. The polar vibrations' mean frequency, weighted by what each adds and taken over inverse squares, is 129 cm⁻¹.", "Optical vibrations at Γ, without the longitudinal shift, run from 54 to 819 cm⁻¹, and number 129. The lowest one's kinetic energy is 74% Nd, 13% Ti and 12% O, and the highest one's 85% O and 15% Ti. With the field that a long polar wave brings, the highest frequency in any direction is 853 cm⁻¹, and that vibration's kinetic energy is 80% O and 19% Ti."]}, "run_times": {"this_calculation": ["Our DFT code, B3LYP DFPT Γ-point phonons with their ground state (44 atoms, 9 k-points): 2.8 h on 32 vCPUs (AMD EPYC).", "Our DFT code, r²SCAN DFPT Γ-point phonons with their ground state, 2 runs (44 atoms): 43 min (9 k-points) and 73 min (18 k-points) on 16 vCPUs (AMD EPYC).", "Our DFT code, B3LYP single point (44 atoms, 6 k-points): 1.9 min on 16 vCPUs (AMD EPYC).", "Our DFT code, B3LYP DFPT permittivity and Born charges with their ground state (44 atoms, 6 k-points): 8.8 min on 16 vCPUs (AMD EPYC).", "Our DFT code, r²SCAN DFPT permittivity and Born charges with their ground state, 2 runs (44 atoms): 4.2 min (6 k-points) and 12 min (18 k-points, 6×6×6 k-mesh for the field's response in a reduced basis) on 16 vCPUs.", "Together these used 128 vCPU-hours."]}}